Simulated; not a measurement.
{"formula": "Ti2MnRh", "space_group": "Fm-3m", "property": "optical response and colour of a metal", "method": {"name": "r²SCAN", "program": "dft", "known_error": "In our tests on 21 metals, its reflectance near 633 nm missed the measured one by 4 percentage points in the median, but by 19 to 28 in copper, TiN and AuAl₂, and in an earlier test by 38 in VN."}, "notes": ["The spectrum is that of independent particles, without local fields or spin–orbit coupling. The free electrons' damping isn't calculated, but taken as 0.1 eV. The transitions between bands are smeared by 0.1 eV, and their lifetimes, which would smooth peaks and dips, are left out.", "A reflectance is a flat surface's at normal incidence, and the colour is that of its mirror reflection in daylight. They and ε are means over polarisations. The film is free-standing and has that mean ε, and the sunlight is AM1.5G. The sphere is far smaller than the wavelength, and a value for a range is a mean over photon energy.", "The lowest plasmon is taken as the first energy at which ε₁ rises through zero with an ε₂ under 2, or under 5 if that zero is sharp. The strongest peak of energy loss can lie far higher. Over 8 eV ε₁ often grazes zero, so the plasmon can be many eV wide, and another zero could have counted. Its energy hasn't been tested against measurement."], "structure": {"cell": {"a": 6.047}, "sites": [["Ti", "8c", 0.25, 0.25, 0.25], ["Mn", "4a", 0, 0, 0], ["Rh", "4b", 0.5, 0.5, 0.5]], "relaxed_in": "r²SCAN", "starting_structure": "a calculated one from the Open Quantum Materials Database"}, "values": {"unscreened_plasma_energy_of_free_electrons_eV": 3.26, "lowest_plasmon_eV": 10.21, "interband_onset_eV": null, "reflectance_percent": {"450 nm": 66, "550 nm": 63, "633 nm": 60, "650 nm": 59}, "permittivity_at_633_nm": {"ε1": 16, "ε2": 38}, "interband_ε2": {"0.5 eV": 46, "0.75 eV": 29, "1 eV": 25, "1.25 eV": 29, "1.5 eV": 38, "2 eV": 39, "3 eV": 22, "5 eV": 12}, "colour_CIELAB": {"L*": 83, "a*": -2, "b*": -2, "C*": 3}, "sunlight_absorbed_by_an_opaque_piece_percent": 40, "daylight_through_a_10_nm_film_percent": 9, "absorption_of_a_small_sphere_in_water_um2_per_um3": {"400 to 700 nm": 7.6, "700 to 1350 nm": 2.5}, "mean_interband_ε2_from_800_to_2500_nm": 31}, "ground_state": {"method": "r²SCAN", "program": "dft", "energy_above_hull_meV_per_atom": 52, "magnetic_order": "none"}, "notes_on_the_results": {"notes": ["The mean ε₁ first rises through zero at 0.45 eV, but with an ε₂ of 55 that is too damped to count as a plasmon. The lowest zero that is sharp, or has little loss, is the plasmon at 10.21 eV.", "Up to 8 eV, the mean ε₂ of the transitions between bands has a local peak of 46 at 2.3 eV. It is already over 1 at 0.3 eV, the lowest energy that is looked at, so no onset is given. A clear window, in which it stays under 1 just above the plasmon, is looked for only where the plasmon lies under 5 eV.", "The absorption of a small sphere of it in water has no strong, clear peak between 0.5 and 5 eV, but rises to 41 μm² per μm³ by 5 eV. The sphere's plasmon needs ε₁ near −3.5 and a small ε₂.", "The remaining notes are on the crystal's structure and ground state.", "The crystal lies 52 meV per atom above another structure of this formula, one from OQMD in space group P4/mmm."]}, "run_times": {"this_property": ["r²SCAN single point with independent-particle optics (4 atoms, 10×10×10 k-mesh, 67 bands, k·p interpolation between the k-points): 26 s on 4 vCPUs (Intel Xeon)."]}}